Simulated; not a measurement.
{"formula": "Sr2Bi2O5", "space_group": "Pnma", "property": "the gap and the moments in HISS, a hybrid with two range separations", "method": {"name": "a middle-range hybrid, starting from the crystal as relaxed in r²SCAN", "program": "dft", "run_in": "HISS", "in_general": "HISS has exact exchange only at middle range (Lucero et al., 2012). Spin–orbit coupling and zero-point motion are left out. Allowing for those, in our tests it usually beat HSE06 in main-group semiconductors above 1.5 eV (tetrahedral ones mostly within 0.3), copper and silver halides, and wide-gap ionic crystals, though there it stays too narrow. Narrower gaps were too wide, and transition-metal oxides' by up to 3 eV. The DFT code gives the levels and the moments, and our own scripts find the band edges among them.", "caveats": ["Spin–orbit coupling, which is left out, may narrow this gap. In our tests on 266 insulators with bismuth, pooled over methods from PBE and r²SCAN to hybrids and G₀W₀, it took 0.45 eV off the gap in the median, and up to 1.7.", "The authors of HISS fitted its three parameters partly to the band gaps of a small set of solids, and this crystal may have been among them.", "It has also been described in Cmcm. This is the ordered structure in its subgroup Pnma."]}, "notes": ["The DFT code calculated the crystal as relaxed in r²SCAN, with no atom moved, in HISS, which has exact exchange only at middle range, on PBE: at most 36%, where two electrons are 0.8 Å apart, and none where they meet or are far apart."], "values": {"band_gap_by_HISS_in_eV": 3.57, "excess_of_the_least_direct_gap_over_the_band_gap_by_HISS_in_eV": 0.08}, "structure": {"cell": {"a": 14.389, "b": 6.184, "c": 7.671}, "sites": [["Sr", "4c", 0.0533, 0.25, 0.1233], ["Sr", "4c", 0.0661, 0.25, 0.6267], ["Bi", "4c", 0.3089, 0.25, 0.3691], ["Bi", "4c", 0.3162, 0.25, 0.8837], ["O", "4c", 0.2582, 0.25, 0.6283], ["O", "8d", 0.0863, 0.5102, 0.3674], ["O", "8d", 0.0928, 0.511, 0.8821]], "relaxed_in": "r²SCAN", "starting_structure": "a calculated one from the Materials Project"}, "notes_on_the_results": {"notes": ["Band gap (HISS): 3.57 eV, indirect, from Γ to a point near k = (0, 0.27, 0). At their nearest, the two edges' k-points lie 0.28 Å⁻¹ apart. The least direct gap is 3.65 eV, at a point near k = (0, 0.2, 0). Spin–orbit coupling, which is left out, may narrow this gap. In our tests on 266 insulators with bismuth, pooled over methods from PBE and r²SCAN to hybrids and G₀W₀, it took 0.45 eV off the gap in the median, and up to 1.7. r²SCAN's own gap is 2.67 eV, and its least direct gap is 2.72 eV. Here k is in the reciprocal axes of the conventional cell."]}, "run_times": {"this_calculation": ["HISS single point with band energies (36 atoms, 18 k-points, bands at 7 k-points): 4.8 min on 32 vCPUs (AMD EPYC)."]}}